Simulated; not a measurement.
{"formula": "HfMn3Pt12", "space_group": "P4/mmm", "property": "magnetocrystalline anisotropy and orbital moments", "method": {"name": "r²SCAN with spin–orbit coupling, in the projected form, by second variation, summed by tetrahedra", "program": "dft", "known_error": "On 20 ferromagnetic metals in our tests, given their measured structures and orders, it had the measured easy direction for 16 and the anisotropy constant within a factor of two for 10, but another order can reverse its sign. r²SCAN has no unique form for spins that can tilt. On 60 random magnets with small cells, in the DFT code but with smearing, older PAW data and coarser k-meshes, the spin–orbit part in its multicollinear form, which we trust less, differed from the projected form's by a median of 21%, and had the other sign for 6. In the projected form, second variation came within 10% of self-consistent runs for 56 of the 58 of those that had both."}, "notes": ["With so heavy an element, second variation can be a third off a self-consistent result.", "The anisotropy is for 0 K, and includes the dipolar energy. We haven't tested the orbital moments against measurements.", "An element's sites are numbered as they come in the structure.", "The remaining notes are on the crystal's structure and ground state.", "r²SCAN can give a metal moments that are too large, or that the real one lacks, and can choose the wrong order."], "structure": {"cell": {"a": 3.941, "c": 15.708}, "sites": [["Hf", "1a", 0, 0, 0], ["Mn", "1b", 0, 0, 0.5], ["Mn", "2g", 0, 0, 0.255], ["Pt", "1c", 0.5, 0.5, 0], ["Pt", "1d", 0.5, 0.5, 0.5], ["Pt", "2h", 0.5, 0.5, 0.2525], ["Pt", "4i", 0, 0.5, 0.1281], ["Pt", "4i", 0, 0.5, 0.3768]], "relaxed_in": "r²SCAN", "starting_structure": "a calculated one from the Alexandria database"}, "values": {"anisotropy_constant_MJ_per_m3": -0.23, "anisotropy_energy_meV_per_magnetic_atom": -0.12, "easy_plane_at_right_angles_to": "c", "direction_is_clear_of_the_k_point_error": true, "field_that_turns_it_out_of_the_plane_T": 0.89, "spin_magnetisation_T": 0.67, "orbital_moments_μB": {"spins along c": {"Hf": 0.005, "Mn1": 0.022, "Mn2": 0.025, "Pt1": 0.009, "Pt2": 0.036, "Pt3": 0.012, "Pt4": 0.011, "Pt5": 0.021}, "spins along a": {"Hf": 0.008, "Mn1": 0.021, "Mn2": 0.025, "Pt1": 0.008, "Pt2": 0.033, "Pt3": -0.001, "Pt4": 0.009, "Pt5": 0.023}}}, "ground_state": {"method": "r²SCAN", "program": "dft", "energy_above_hull_meV_per_atom": 4, "magnetic_order": "ferromagnetic"}, "notes_on_the_results": {"notes": ["Spin–orbit coupling is added to the collinear state by second variation. In r²SCAN the spin moments within atomic spheres are Mn1 4.06, Mn2 4.12, Pt1 0.03, Pt2 0.25, Pt3 0.15, Pt4 0.09, Pt5 0.22 μB.", "The spins lie in the plane at right angles to c. Along c they cost 0.119 meV per magnetic atom more, so K = −0.235 MJ/m³, to within about 0.101 from the k-points and how they are summed.", "In meV per magnetic atom, the energy along a less that along c is made of −0.130 from spin–orbit coupling in second variation with smearing, +0.039 from removing the smearing and −0.028 from the dipolar fields between the atoms (without a sample's shape). Half the change in each element's spin–orbit energy is Hf +0.013, Mn +0.069, Pt −0.275. That splits what two elements cause together equally between them, and would add up to the first part if second order were exact. Here the shares add up to −0.193, which is far from it, so they are at best a rough guide to which element causes the anisotropy.", "Orbital moments are means over a site's atoms, projected on orthogonalised (Löwdin) atomic orbitals, in second variation, and positive where parallel to the atom's spin.", "As a magnet it has no easy axis, and so no magnetic hardness.", "The dipolar part is summed over the spin density of the run without spin–orbit coupling. It leaves out each atom's field on itself, taking an atom to be all the points that lie nearest to it. With touching spheres as the atoms, it would be −0.029 meV per magnetic atom, in place of −0.028.", "In its projected form, r²SCAN sees the spin density only along the direction that is being tested, so a tilt of the spins away from that direction has no exchange field.", "By the DFT code's own check, second variation's spin–orbit part may be off even in sign, through terms of higher order in the coupling or too coarse a k-mesh.", "The finest k-mesh has 5,400 points. The directions' energies are summed on it by tetrahedra, which have no smearing but converge more slowly with the k-mesh. The density, the spin and orbital moments and the elements' shares have a Gaussian smearing of 0.1 eV. The PAW data and the cutoff, of 627 eV, are the defaults of the DFT code."]}, "run_times": {"this_property": ["r²SCAN single point (16 atoms, 200 k-points, spin-polarised): 25 s on 8 vCPUs (Intel Xeon).", "NumPy and SciPy, dipolar sum over the spin density: 5 s on 8 vCPUs (Intel Xeon).", "r²SCAN single point with force-theorem magnetic anisotropy, continued from the converged state, 2 runs (16 atoms, 200 k-points, spin-polarised): 4.1 min (1,600-point k-mesh for the non-self-consistent bands) and 12 min (5,400-point k-mesh for the non-self-consistent bands) on 8 vCPUs (Intel Xeon).", "Together these used 2.2 vCPU-hours."]}}